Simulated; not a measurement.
{"formula": "C3H16F7N", "space_group": "P6_3", "property": "orbital make-up of the electronic states", "method": {"name": "r²SCAN+rVV10, with Löwdin's projections of the states", "program": "our DFT code", "known_error": "In our tests on 61 crystals, our DFT code and VASP agreed within 0.05 eV on a centre and 1 point on a share nine times in ten, but another choice of orbitals often changes a share by 10 to 60% of itself, and typically moves a centre by 0.1 eV, or by 0.3 for an early metal's d and 0.7 for a metal's p."}, "notes": ["Our DFT code projects the states on free atoms' orbitals, made orthogonal by Löwdin's method, and our own script averages over energy, so counts and shares are approximate.", "A shell's centre is the mean energy of the middle 80% of its filled states, over all its element's atoms, and its marks are the means around their 10% and 90% points. Its count includes its share of the bonds, so a formally empty shell has one too.", "Energies are from the valence-band top, and states are counted down to −12 eV. A shell may have gaps between its marks, so its centre is a mean and needn't be a level. Weight in a distant band can pull a mark far out, and the centre too.", "The shares of the highest filled and the lowest empty state are means over any states that are degenerate with them. Those within 0.3 eV can differ, since a flatter band nearby can outweigh that state.", "The rest of the states lies in shells that aren't named, such as most elements' outer s, or in no orbital, as between the atoms.", "The remaining notes are on the crystal's structure and ground state.", "In a crystal of molecules, the gap in r²SCAN+rVV10 was typically 35 to 45% narrower than by G₀W₀ in our tests."], "caution": "Some of these results are doubtful; see the notes after them.", "structure": {"cell": {"a": 9.689, "c": 5.627}, "sites": [["C", "6c", 0.1717, 0.5432, 0], ["H", "2b", "1/3", "2/3", 0.7379], ["H", "6c", 0.0101, 0.1378, 0.4197], ["H", "6c", 0.0853, 0.5696, 0.9214], ["H", "6c", 0.1508, 0.4272, 0.9426], ["H", "6c", 0.1684, 0.5486, 0.1927], ["H", "6c", 0.1903, 0.815, 0.5045], ["N", "2b", "1/3", "2/3", 0.92], ["F", "2a", 0, 0, 0.3419], ["F", "6c", 0.0164, 0.2386, 0.476], ["F", "6c", 0.1753, 0.7102, 0.5251]], "relaxed_in": "r²SCAN+rVV10", "starting_structure": "a calculated one from the Materials Project"}, "values": {"filled_shells": {"C 2p": {"electrons_per_atom": 3.2, "centre_eV": -1.77, "lower_mark_eV": -4.5, "upper_mark_eV": -0.3}, "H 1s": {"electrons_per_atom": 0.6, "centre_eV": -3.54, "lower_mark_eV": -9.3, "upper_mark_eV": -0.4}, "N 2p": {"electrons_per_atom": 3.8, "centre_eV": -5.07, "lower_mark_eV": -10.1, "upper_mark_eV": -0.6}, "F 2p": {"electrons_per_atom": 5.6, "centre_eV": -1.64, "lower_mark_eV": -5.1, "upper_mark_eV": -0.4}}, "shares_within_0.3_eV_of_the_valence_band_top_percent": {"F 2p": 54, "C 2p": 24, "H 1s": 15, "N 2p": 6, "the rest": 1}, "shares_within_0.3_eV_of_the_conduction_band_bottom_percent": {"H 1s": 63, "F 2p": 4, "C 2p": 1, "N 2p": 1, "the rest": 31}, "shares_of_the_highest_filled_state_percent": {"F 2p": 42, "C 2p": 28, "H 1s": 20, "N 2p": 8, "the rest": 2}, "shares_of_the_lowest_empty_state_percent": {"H 1s": 63, "F 2p": 4, "N 2p": 1, "C 2p": 1, "the rest": 32}}, "ground_state": {"method": "r²SCAN+rVV10", "program": "our DFT code", "energy_above_hull_meV_per_atom": 53, "magnetic_order": "none"}, "notes_on_the_results": {"notes": ["What a shell has below the lowest energy that is counted, as in the 2s bands of N, O and F, is left out, so its count can be short. That limit may run through a band here, so the marks and centres of N 2p may depend on it.", "The remaining notes are on the crystal's structure and ground state.", "The crystal's relaxation moved far from the starting structure."]}, "run_times": {"this_property": ["Our DFT code, r²SCAN+rVV10 single point with density of states (54 atoms, 45 k-points, 490-point k-mesh for the density of states): 52 s on 16 vCPUs (AMD EPYC)."]}}